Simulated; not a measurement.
{"formula": "CdVO3", "space_group": "Pnma", "property": "effective masses", "method": {"name": "r²SCAN+U without spin–orbit coupling or phonons, as the bare bands' conductivity masses, averaged over each edge's carriers at 300 K", "program": "The DFT code and BoltzTraP2 26.3.1", "known_error": "We have no test on magnets, whose masses depend strongly on the functional and the U."}, "notes": ["A carrier's mass is the harmonic mean over directions.", "The distance to the next band is the least at one k-point, among the states within 0.1 eV of the edge.", "A density-of-states mass is that of one band with both spins which would hold as many carriers.", "The moments are held in their order, which a real crystal may have lost at 300 K. Another order, even of nearly the same energy, can halve or double a heavy mass.", "Values are capped at 50 mₑ. A heavier mass is only rough, and the interpolation's noise can make it far too light.", "These masses can depend strongly on the U, and with the same U two codes differed by a quarter in one of our tests. Real carriers in such a crystal may hop as small polarons, which are left out.", "Coordinates of k are in the reciprocal axes of the conventional cell.", "The remaining notes are on the crystal's structure and ground state.", "r²SCAN+U can choose the wrong magnetic order, or give one to a crystal that really has none.", "A U can give moments to a compound with one d electron that really has none, as it does the metal SrVO₃, and VO₂, whose ions really pair."], "caution": "Some of these results are doubtful; see the notes after them.", "structure": {"cell": {"a": 14.31, "b": 3.574, "c": 5.254}, "sites": [["Cd", "4c", 0.1802, 0.25, 0.127], ["V", "4c", 0.4186, 0.25, 0.0807], ["O", "4c", 0.056, 0.25, 0.4556], ["O", "4c", 0.3071, 0.25, 0.8874], ["O", "4c", 0.3889, 0.25, 0.3878]], "relaxed_in": "r²SCAN+U (U = 1 eV on V)", "starting_structure": "a measured one from the Crystallography Open Database"}, "values": {"electron_mass_mₑ": 2.7, "electron_masses_by_direction_mₑ": {"along b": 1.3, "along c": 2.9, "along a": "over 50"}, "electron_density_of_states_mass_mₑ": 4.5, "effective_density_of_conduction_states_at_300_K_per_cm3": 2.4e+20, "conduction_bottom_at": "near k = (0.08, 0.48, 0.47)", "distance_to_the_next_conduction_band_of_its_spin_eV": 0.0, "distance_to_the_conduction_bottom_of_the_other_spin_eV": 0.53, "hole_mass_mₑ": 2.6, "hole_masses_by_direction_mₑ": {"along b": 1.4, "along c": 3.3, "along a": 7.2}, "hole_density_of_states_mass_mₑ": 1.8, "effective_density_of_valence_states_at_300_K_per_cm3": 5.9e+19, "valence_top_at": "Γ", "distance_to_the_next_valence_band_of_its_spin_eV": 0.0, "distance_to_the_valence_top_of_the_other_spin_eV": 1.59}, "ground_state": {"method": "r²SCAN+U", "program": "dft", "energy_above_hull_meV_per_atom": 0, "magnetic_order": "ferromagnetic"}, "notes_on_the_results": {"notes": ["Electrons, whose edge lies at a point near k = (0.08, 0.48, 0.47): 1.31 mₑ along b, 2.87 along c and 100 along a, with a harmonic mean of 2.68. Their density-of-states mass, that of one band with both spins which would hold as many carriers as all their valleys do, is 4.48 mₑ. Two bands of one spin meet at the edge. The other spin's edge lies about 0.53 eV higher.", "The gap of these bands, 1.34 eV, is well under HSE06's, 2.82, but HSE06 can overstate the gaps of such compounds, so either may be the nearer."]}, "run_times": {"this_property": ["r²SCAN+U single point with band energies, 7 runs (20 atoms, 140 k-points, spin-polarised): from 15 s (bands at 1 k-point) to 54 s (bands at 320 k-points) on 16 vCPUs (AMD EPYC), summing to 3.6 min.", "BoltzTraP2, band interpolation and Boltzmann transport (20 atoms, 8 bands, 492 irreducible k-points): 28 s on 4 vCPUs (Intel Xeon).", "Together these used 60 vCPU-minutes."]}}